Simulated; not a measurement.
{"formula": "Y3VO6", "space_group": "Cmc2_1", "property": "magnetic ground state among collinear orders", "method": {"name": "r²SCAN+U (U = 1 eV on V)", "program": "dft", "known_error": "On oxides and halides with a U in our tests, it told rightly whether a magnet has a net moment or is an antiferromagnet in 158 of 184, missed measured ordered moments by 0.3 μB on average, and gave an order to 10 of 11 that really have none. Its competing phases and elements may have used one too. Put on one zero, their energies agreed within 0.13 meV per atom in nine of ten, but about one magnetic run in fifty ended in another state."}, "notes": ["The moments are spins alone, and a site's is that within a sphere whose radius is about 0.4 of its atom's shortest bond.", "In our tests on oxides, the gap in r²SCAN with a U missed measured ones by 0.5 eV on average, and was about as often too wide as too narrow."], "caution": "Some of these results are doubtful; see the notes after them.", "structure": {"cell": {"a": 8.929, "b": 10.786, "c": 5.478}, "sites": [["Y", "4a", 0, 0.1038, 0], ["Y", "8b", 0.2032, 0.3857, 0.0537], ["V", "4a", 0, 0.3463, 0.5611], ["O", "4a", 0, 0.2763, 0.2444], ["O", "4a", 0, 0.4901, 0.8802], ["O", "8b", 0.149, 0.2539, 0.7442], ["O", "8b", 0.1588, 0.0138, 0.2773]], "relaxed_in": "r²SCAN+U (U = 1 eV on V)", "starting_structure": "a calculated one from the Alexandria database"}, "values": {"magnetic_order": "antiferromagnetic", "kind_of_order_is_decided_in_this_method": true, "net_moment_μB_per_formula_unit": 0.0, "site_moments_μB": {"V": [1.41, -1.41]}, "list_of_orders": [{"order": "the ground state's order (spins opposed in all of the V–V pairs at 4.30 Å, none at 5.63 Å and all at 7.00 Å)", "energy_meV_per_magnetic_atom": -4.6}, {"order": "spins opposed in all of the V–V pairs at 4.30 Å, half at 5.63 Å and half at 7.00 Å", "energy_meV_per_magnetic_atom": -4.4}, {"order": "spins opposed in all of the V–V pairs at 4.30 Å, all at 5.63 Å and none at 7.00 Å", "energy_meV_per_magnetic_atom": -4.3}, {"order": "spins opposed in half of the V–V pairs at 4.30 Å, half at 5.63 Å and all at 7.00 Å", "energy_meV_per_magnetic_atom": -1.5}, {"order": "parallel spins", "energy_meV_per_magnetic_atom": 0}]}, "ground_state": {"method": "r²SCAN+U", "program": "dft", "energy_above_hull_meV_per_atom": 82}, "notes_on_the_results": {"notes": ["By their coarse meshes of k-points, the list's energies can be several meV off.", "Another structure of this formula, one from Alexandria in space group R-3, lies 60 meV per atom below the crystal.", "Spins are opposed in all of the V–V pairs at 4.30 Å and in none at 5.48 Å. The spins form alternating (101) layers, 2.3 Å apart. The pairs that O bridges at over 140° are V–O–V at 4.30 Å (161°), all opposed.", "This is the lowest state found from ten collinear starts. The list's distances and energies, per V, are from rougher runs with fewer k-points, on the structure relaxed from parallel spins. With the full k-points, and relaxed only where that promised a gain, this state lies 4.6 meV per V below parallel spins. Relaxing this order promised next to no gain, so its structure is the one to which the parallel start relaxed. The list leaves out further states, from −1.5 up.", "The electrons with a U may settle in several states, and this is the lowest that a search found in this cell."]}}